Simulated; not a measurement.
{"formula": "CaSn3", "space_group": "Pm-3m", "property": "surface energy and work function", "of": {"face": "(1 1 0)", "terminations": ["2 Sn, with CaSn at 1.68 Å beneath it as cut", "CaSn, with 2 Sn at 1.67 Å beneath it as cut"]}, "method": {"name": "r²SCAN on a slab", "program": "our DFT code", "known_error": "In our r²SCAN tests, work functions were 0.2 eV too low on average and up to 0.7 (37 faces of 16 crystals), and five elements' mean surface energies within 21% of measurement; compounds' are untested."}, "notes": ["The surface stress is rough: in our test on one face of a metal, it went from 0.8 to 1.9 N/m with the mesh and the thickness.", "The cut breaks 18.9 Ca–Sn (3.35 Å) and 18.9 Sn–Sn (3.35 Å) bonds per nm², for the two new faces together.", "The slab's two sides differ, so its energy and stress are their means, and any pair of numbers is in the order of the terminations.", "The slab is bare and stoichiometric. A learned potential (PET-OMat) chose its cut and starting positions, from which r²SCAN relaxed it, with its middle held. A reconstruction may have been missed, and no other thickness was tried.", "The values leave out spin–orbit coupling.", "The remaining notes are on the crystal's structure and ground state.", "r²SCAN puts grey tin, the reference for Sn, about 0.1 eV per atom too far below white tin, the metal (against the real difference in Mehl et al., arXiv:2010.07168). So a metal's formation energy can be about 0.1 eV too high for each Sn atom, as our fit to measured intermetallics also finds, with a wide scatter. That changes its energy above the hull only where elemental Sn is a competing phase."], "caution": "The crystal's structure or ground state is in some doubt; see the notes after the results.", "values": {"mean_surface_energy_J_per_m2": 0.51, "work_function_eV": [4.17, 3.24], "mean_tensile_surface_stress_averaged_over_directions_N_per_m": 0.0, "outer_atoms_move_out_from_slab_middle_A": [{"Sn": -0.23}, {"Ca": -0.32, "Sn": -0.02}]}, "structure": {"cell": {"a": 4.739}, "sites": [["Ca", "1a", 0, 0, 0], ["Sn", "3c", 0, 0.5, 0.5]], "relaxed_in": "r²SCAN", "starting_structure": "a measured one from the Crystallography Open Database", "slab": {"atoms": 20, "thickness_A": 16.8, "surface_cell": {"a": 4.74, "b": 6.7, "gamma": 90.0}}}, "ground_state": {"method": "r²SCAN", "program": "our DFT code", "energy_above_hull_meV_per_atom": 53, "magnetic_order": "none"}, "repeats": [{"of": "a slab", "report": ["VASP repeated this slab, with its atoms where our DFT code left them. Its figures, with our DFT code's in brackets, are: surface energy 0.51 J/m² (0.51 J/m²); surface stress 0.0 N/m (0.0 N/m); work function 4.17 and 3.24 eV (4.17 and 3.24 eV).", "Its runs were for 2 slabs together."]}], "notes_on_the_results": {"notes": ["Another cut of this face gives 0.55 J/m².", "The remaining notes are on the crystal's structure and ground state.", "Learned potentials relaxed some other structures of this formula and put them higher, and DFT didn't calculate them, so one may still be lower."]}, "run_times": {"this_property": ["The learned potential PET-OMat, first guess at the structure, which DFT may not use (4 atoms): 8 s on 4 vCPUs (AMD EPYC).", "The learned potential PET-OMat, screening and relaxations of candidate slabs, 3 runs (at most 112 atoms): from 26 s (1 face) to 73 s (9 faces) on 16 vCPUs, summing to 2.2 min.", "Our DFT code, r²SCAN relaxation in a fixed cell, 5 runs (cell with vacuum): from 14 s (12 atoms, 64 k-points, 5 steps) to 70 s (24 atoms, 32 k-points, 8 steps) on 16 vCPUs (AMD EPYC), summing to 3.4 min.", "Our DFT code, r²SCAN single point, 4 runs (cell with vacuum): from 15 s (24 atoms, 81 k-points) to 54 s (40 atoms, 54 k-points) on 16 vCPUs (AMD EPYC), summing to 2.7 min.", "Our DFT code, r²SCAN single point, 6 runs: from 21 s (4 atoms, 2,016 k-points) to 74 s (8 atoms, 1,080 k-points) on 4 vCPUs (AMD EPYC), summing to 4.6 min.", "Together these used 2.5 vCPU-hours.", "These runs were for 5 cuts of its faces together."]}}